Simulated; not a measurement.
{"formula": "Cd2TeSe", "space_group": "P-4m2", "property": "quasiparticle band gap", "method": {"name": "G₀W₀ from r²SCAN, without phonons or spin–orbit coupling, but for the values that name the coupling", "program": "dft", "known_error": "In our tests on 16 semiconductors with heavy atoms, none an oxide, G₀W₀ from r²SCAN missed the measured band gap by 0.2 eV on average without spin–orbit coupling, and by 0.13 with it."}, "notes": ["For the gap with spin–orbit coupling, each band edge is moved as the coupling moves it in r²SCAN.", "The DFT code gives the quasiparticle levels, and our own scripts extrapolate them in plane waves and k-points and interpolate them onto a denser mesh of k-points."], "structure": {"cell": {"a": 4.47, "c": 6.284}, "sites": [["Cd", "2g", 0, 0.5, 0.2679], ["Te", "1a", 0, 0, 0], ["Se", "1c", 0.5, 0.5, 0.5]], "relaxed_in": "r²SCAN+rVV10", "starting_structure": "a calculated one from the Materials Project"}, "values": {"band_gap_eV": 1.59, "gap_type": "direct", "valence_top_at": "Γ", "conduction_bottom_at": "Γ", "least_direct_gap_eV": 1.59, "numerical_error_eV": 0.07, "quasiparticle_weight_at_valence_top": 0.76, "quasiparticle_weight_at_conduction_bottom": 0.79, "gap_between_the_same_states_in_r²SCAN_eV": 0.97, "gap_between_the_same_states_with_bare_exchange_eV": 6.2, "band_gap_with_spin_orbit_eV": 1.38, "least_direct_gap_with_spin_orbit_eV": 1.38}, "ground_state": {"method": "r²SCAN+rVV10", "program": "dft", "energy_above_hull_meV_per_atom": 15, "band_gap_eV": 0.92, "band_gap_with_spin_orbit_eV": 0.7, "magnetic_order": "none"}, "notes_on_the_results": {"notes": ["G₀W₀ starts from r²SCAN without rVV10, whose gap on this structure is 0.97 eV.", "On 128 k-points, with the screening and the empty bands cut off at 100 eV, G₀W₀'s gap is an unconverged 1.43 eV. Extrapolating the mesh, from 64 and 128 points, changes that by +0.06 eV. Extrapolating the basis, by runs with harder PAW files and cutoffs of up to 400 eV on a coarser mesh, and by a remainder that is fitted to higher cutoffs in small cells, changes it by +0.11 eV. The numerical error is about ±0.07 eV, mostly from the basis."]}, "run_times": {"this_property": ["G₀W₀@r²SCAN quasiparticle energies with their ground state, 4 runs (4 atoms): from 9 s (4 k-points, 321 bands, 100 eV screening cutoff) to 44 s (4 k-points, 1,231 bands, 260 eV screening cutoff) on 4 vCPUs (Intel Xeon), summing to 1.8 min.", "G₀W₀@r²SCAN quasiparticle energies with their ground state, 2 runs (4 atoms): 14 s (128 k-points, 321 bands, 100 eV screening cutoff) and 36 s (4 k-points, 2,317 bands, 400 eV screening cutoff) on 16 vCPUs.", "r²SCAN+rVV10 single point with band energies (4 atoms, 245 k-points, bands at 17 k-points): 10 s on 4 vCPUs (Intel Xeon).", "r²SCAN single point, 2 runs (4 atoms): 7 s (72 k-points) and 9 s (294 k-points) on 4 vCPUs (AMD EPYC).", "r²SCAN single point with band energies, 2 runs (4 atoms, 245 k-points): 7 s (bands at 3 k-points) and 16 s (bands at 100 k-points) on 4 vCPUs (AMD EPYC).", "r²SCAN+SOC single point with band energies (4 atoms, 108 k-points, with a search for the band edges over many further k-points): 10 s on 4 vCPUs (AMD EPYC 9R45).", "Together these used 25 vCPU-minutes."]}}